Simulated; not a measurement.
{"property": "capture of carriers at a defect's level", "host": "α-Al₂O₃", "formula": "Al2O3", "space_group": "R-3c", "defect": "F on a site of O next to Hf on a site of Al", "symbol": "F_O–Hf_Al", "level": "(+2/+1)", "method": "Every value is calculated by DFT, and not measured, in our plane-wave PAW DFT code. Each is under its method's name: the screened hybrid HSE06; DD-r²SCAN, which is r²SCAN with a share of 1/ε∞ = 0.322 of unscreened exact exchange; the middle-range hybrid HISS; or plain r²SCAN, whose gap is too narrow. The cell has 190 sites, on r²SCAN's lattice, with one mean-value k-point and smooth cutoffs centred on 510 eV (HSE06 and HISS) and 570 eV (DD-r²SCAN and r²SCAN). Each charge's start came from a search of many sites, shapes and spins in r²SCAN and HSE06, on an earlier build. HSE06 relaxed those starts. To find two states that a downhill path joins, one charge's structure is then given the other charge and relaxed. Each method relaxed both states at those spins, and followed each along the line through the minima, with closed shells kept unpolarised. Lower electronic states were searched for at both minima's structures, and not at the other points. The points take a looser SCF tolerance than the default, which moved a test's energy by under 0.2 meV. Where the carrier leaves its orbital on the defect, the difference of the two curves is extended as a straight line. Levels have Kumagai and Oba's correction (Phys. Rev. B 89, 195205), and count from that method's own band edges. The ions beyond the cell are added, as a second vibration that a point charge displaces, to the relaxation energies, Huang–Rhys factors, light, barriers and cross-sections. Cross-sections follow Alkauskas, Yan and Van de Walle (Phys. Rev. B 90, 075202), on each method's anharmonic curves. All take HSE06's electron–phonon coupling with the bands within 26 meV of the edge, uncorrected for the cell's charge, and a point charge's Sommerfeld factor at HSE06's harmonic mean mass. That analysis is by our own code. There is no spin–orbit coupling, dispersion term, vibrational entropy or narrowing of the gap by vibrations.", "lab_check": {"result": "This kind missed most of the marks that were set before it was compared with measurements. Only its levels passed. The figures are HSE06's, mostly for Si, Ge and GaN, and no gate oxide or silicon nitride was checked.", "levels": "Passed in HSE06 and DD-r²SCAN, and missed in the other two. 55 of 57 were found, and missed by 0.13 eV on average (10% of the gap), and by up to 0.67. DD-r²SCAN's missed by 0.13, HISS's by 0.18 and r²SCAN's by 0.28. Differences within a host missed by 0.14 eV, which is 90% of their mean size, though those over 0.2 eV had the right sign in 93% of pairs. The only three in oxides (Ga₂O₃ and ZnO) were all about 0.4 eV too shallow (34 to 71% of their depth). HSE06's gaps of GaN and AlN are 8% too narrow, and the other hybrids' 5 to 16% too wide. Oxides' gaps may be further off.", "relaxation_energies": "Missed. 20 were too large by 0.17 eV on average (53% of the measured mean), as an offset and not a factor, and the other hybrids' were larger still. In GaN about 0.07 eV of that comes from how the measured ones are defined. Changes within a host were good to 28%, and those over 0.1 eV had the right sign in 96% of pairs. Ten phonon energies were 37% too low, largely as they leave out the ions beyond the cell.", "light": "Missed. All 16 energies were too low, by 0.45 eV on average (17%; DD-r²SCAN's missed by 12% and HISS's by 11%) and by up to 1.3 in ZnO, though changes over 0.2 eV within a host all had the right sign. Ten widths in GaN were within 11% on average, but their order was unreliable.", "cross_sections": "Missed badly. 30 of 44 got a value. The 16 that release under three times their relaxation energy were off by a median factor of 10, and by up to 10⁵. The other 14 were off by a median factor of about 6,000, and by up to 10¹⁰ or more, nearly all too low, as were all 7 at attractive centres.", "barriers": "Missed. The cross-sections' own had a value for only 11, which missed by 0.02 eV on average, or as much as their size. Of the 16 classical barriers on the curves, 8 were under 0.1 eV, and the rest were 0.12 to 2.3 eV. So a high barrier or a small cross-section here doesn't show that the real capture is slow."}, "known_error": "A random sample, of 69 levels of 25 defects, was repeated in HSE06 in a cell about twice as large, at one k-point. In gaps over 2 eV the levels moved by 0.3% of the gap on average, the relaxation energies by 1.5% of their mean and the barriers by 5% of theirs. In narrower gaps those were 1.3%, 7% and 27%, the last mostly in a few cases. Cross-sections typically moved under twofold, but at worst by over 10⁵ (in Ge). By the later, fuller set of those repeats, about one in nine distances between the minima, and one in seven Huang–Rhys factors, moved by 10% or more. Searching 26 crossings in all coordinates changed their barriers by about 20% of their mean, and lowered 5 by over 0.1 eV. In a small cell, VASP's HSE06 repeated 172 sums of the two relaxation energies to 0.3% of their mean in the wider gaps, and to 0.5% in the narrower. In one more it ended in another electronic state, and was 55% higher. A barrier that rests on an extended curve is rough. Searching 61 defects again, with three times the random moves, found a lower state at 7 of their 183 stable charges (4%).", "definitions": "Q is the mass-weighted distance along the straight line from the higher charge's minimum (x = 0) to the lower's (x = 1). A charge's relaxation energy is its energy at the other's structure above its own minimum. Its phonon energy is from the cell's curvature along Q about that minimum, and its Huang–Rhys factor counts the phonons in its relaxation. A barrier on the curves is the least classical energy at which the two states meet, with the carrier at its band's edge. Tunnelling or a crossing off the line can make a real activation energy far lower, and a repulsive centre's field adds to it. Marcus's is (released − λ)²/4λ, for the mean relaxation energy λ, where the two are within twofold. A capture is inverted if it releases more than the final charge's relaxation energy. Light's energies are vertical ones, between the level and that band's edge. They're given where they lie in the gap and both charges keep the carrier on the defect, and don't show that it glows. A width is at half height, for a Gaussian. It takes one vibration along the line for all those in the cell, and so is narrower than they would give wherever soft and stiff ones both take part. A cross-section is for direct capture by many phonons alone, into one final structure, and is the coefficient over √(3kT/m), with the density-of-states mass. It leaves out capture through excited or hydrogen-like states, other vibrations, Auger capture and light, so a real one can be far larger. The carrier is taken to be in its band, though many oxides trap holes by themselves. A host's atom between the sites, with an empty site beside it, has sometimes just swung aside by about 1 Å, with its bonds whole. A small v is a vacancy.", "notes_with_values_in_HSE06_unless_they_name_another_method": ["Some of these results are doubtful; see the notes after them."], "band_gap_eV": {"HSE06": 8.11, "DD-r²SCAN": 10.15, "HISS": 9.45, "r²SCAN": 7.15}, "level_above_valence_band_eV": {"HSE06": 6.08, "DD-r²SCAN": 7.09, "HISS": 6.73, "r²SCAN": 5.26}, "distance_between_the_minima_u½Å": {"HSE06": 1.69, "DD-r²SCAN": 1.61, "HISS": 1.56, "r²SCAN": 1.93}, "longest_move_of_an_atom_Å": {"HSE06": 0.16, "DD-r²SCAN": 0.14, "HISS": 0.13, "r²SCAN": 0.19}, "part_of_each_relaxation_energy_from_ions_beyond_the_cell_eV": 0.39, "states": [{"charge": 2, "net_spin_μB": 0, "structure_in_HSE06": "One F lies on a 4-fold site of O, with 3 Al at 1.97 to 2.25 Å and 1 Hf at 2.26 Å. One Hf lies on a 6-fold site of Al, with 5 O at 1.91 to 2.11 Å and 1 F at 2.26 Å. Those two atoms are 2.26 Å apart.", "relaxation_energy_eV": {"HSE06": 1.31, "DD-r²SCAN": 1.34, "HISS": 1.32, "r²SCAN": 1.39}, "phonon_energy_meV": {"HSE06": 52, "DD-r²SCAN": 56, "HISS": 57, "r²SCAN": 48}, "Huang_Rhys_factor": {"HSE06": 21.0, "DD-r²SCAN": 20.0, "HISS": 20.0, "r²SCAN": 24.0}}, {"charge": 1, "net_spin_μB": 1, "structure_in_HSE06": "One F lies 0.31 Å from a 4-fold site of O, with 3 Al at 1.89 to 2.37 Å and 1 Hf at 2.30 Å. One Hf lies on a 6-fold site of Al, with 5 O at 1.99 to 2.17 Å and 1 F at 2.30 Å. Those two atoms are 2.30 Å apart.", "relaxation_energy_eV": {"HSE06": 1.24, "DD-r²SCAN": 1.3, "HISS": 1.3, "r²SCAN": 1.2}, "phonon_energy_meV": {"HSE06": 50, "DD-r²SCAN": 54, "HISS": 56, "r²SCAN": 44}, "Huang_Rhys_factor": {"HSE06": 21.0, "DD-r²SCAN": 20.0, "HISS": 20.0, "r²SCAN": 22.0}}], "electron_capture": {"reaction": "F_O–Hf_Al(+2) + e⁻ → F_O–Hf_Al(+1)", "centre": "attractive", "energy_released_eV": {"HSE06": 2.03, "DD-r²SCAN": 3.05, "HISS": 2.72, "r²SCAN": 1.89}, "barrier_rests_on_an_extended_curve_in": "HSE06, DD-r²SCAN, HISS and r²SCAN", "Marcus's_barrier_eV": {"HSE06": 0.11, "DD-r²SCAN": 0.57, "HISS": 0.37, "r²SCAN": 0.07}, "emitted_light_eV": {"HSE06": 0.79, "DD-r²SCAN": 1.75, "HISS": 1.41, "r²SCAN": 0.69}, "its_width_at_0_K_eV": {"DD-r²SCAN": 0.7, "HISS": 0.71}, "absorbed_light_that_frees_the_carrier_eV": {"HSE06": 3.34, "DD-r²SCAN": 4.39, "HISS": 4.04, "r²SCAN": 3.28}, "doubts_on_the_cross_section": "An attractive centre often captures much faster through its hydrogen-like states.", "direct_multiphonon_cross_section_at_300_K_cm²": {"HSE06": 6.1e-15, "DD-r²SCAN": 1.9e-18, "HISS": 6.2e-17, "r²SCAN": 1.1e-14}, "its_range_among_the_hybrids_in_decades": 3.5, "in_HSE06": {"coupling_eV_per_u½Å": 0.037, "coupling_taken_at": "F_O–Hf_Al(+1)", "Sommerfeld_factor_at_300_K": 20.0, "coefficient_at_300_K_cm³_per_s": 1.1e-07, "cross_section_cm²": {"150 K": 9.2e-15, "450 K": 5.9e-15}, "its_activation_energy_near_300_K_eV": -0.01}}, "hole_capture": {"reaction": "F_O–Hf_Al(+1) + h⁺ → F_O–Hf_Al(+2)", "centre": "repulsive", "energy_released_eV": {"HSE06": 6.08, "DD-r²SCAN": 7.09, "HISS": 6.73, "r²SCAN": 5.26}, "barrier_on_the_curves_eV": {"HSE06": "over 2.5", "DD-r²SCAN": "over 2.5", "HISS": "over 2.5", "r²SCAN": "over 2.5"}, "Marcus's_barrier_eV": {"HSE06": "over 2.5", "DD-r²SCAN": "over 2.5", "HISS": "over 2.5", "r²SCAN": "over 2.5"}, "emitted_light_eV": {"HSE06": 4.77, "DD-r²SCAN": 5.76, "HISS": 5.41, "r²SCAN": 3.87}, "its_width_at_0_K_eV": {"HSE06": 0.71, "DD-r²SCAN": 0.72, "HISS": 0.72, "r²SCAN": 0.71}, "absorbed_light_that_frees_the_carrier_eV": {"HSE06": 7.32, "DD-r²SCAN": 8.4, "HISS": 8.03, "r²SCAN": 6.46}, "doubts_on_the_cross_section": "In HSE06 the capture releases over three times its relaxation energy, where one vibration gives far too little, and other routes usually take over.", "direct_multiphonon_cross_section_at_300_K_cm²": {"HSE06": "under 1e-24", "DD-r²SCAN": "under 1e-24", "HISS": "under 1e-24", "r²SCAN": "under 1e-24"}, "in_HSE06": {"coupling_eV_per_u½Å": 0.019, "coupling_taken_at": "F_O–Hf_Al(+2)", "Sommerfeld_factor_at_300_K": 0.0013}}, "agreement_between_methods": {"the_level_lies": {"in the gap's upper half": "HSE06, DD-r²SCAN, HISS and r²SCAN"}, "the_lower_barrier_on_the_curves_is": {"the electron's": "HSE06, DD-r²SCAN, HISS and r²SCAN"}, "the_electron's_capture_is": {"inverted": "HSE06, DD-r²SCAN, HISS and r²SCAN"}, "the_hole's_capture_is": {"inverted": "HSE06, DD-r²SCAN, HISS and r²SCAN"}, "range_of_λ_among_the_hybrids_as_percent_of_its_mean": 4}, "atoms_in_HSE06": {"orbital_that_takes_the_carrier": "By Löwdin's projections at x = 0.5 and one k-point, which can make like atoms differ, it has 77% on Hf1 (mostly d), and 1% on the half of the atoms that is furthest from the defect.", "bonds_and_near_distances_that_change_most_Å_from_+2_to_+1": ["O1–Hf1 1.915 → 2.018", "Al4–O1 2.043 → 1.949", "O4–Al4 1.962 → 1.872", "O4–Hf1 2.090 → 2.171", "Al1–F1 1.967 → 1.886", "O5–Hf1 2.110 → 2.168"], "columns": "atom | place at x = 0, in Å from the defect's middle | move to x = 1, in Å | moments at x = 0 and 1, in μB | Bader charges likewise", "nearest_atoms": ["F1 | -0.41 -0.74 0.75 | -0.10 -0.12 -0.02 | 0.00 0.04 | -0.92 -0.94", "Hf1 | 0.41 0.74 -0.75 | -0.02 -0.07 0.03 | 0.00 0.62 | 2.73 2.22", "O1 | 1.37 2.23 -1.47 | 0.05 0.02 0.04 | 0.00 0.04 | -1.56 -1.63", "Al1 | -2.15 -0.73 1.69 | 0.00 -0.01 -0.01 | 0.00 0.00 | 2.59 2.59", "O2 | -1.44 0.74 -1.42 | -0.06 0.03 0.00 | 0.00 0.02 | -1.59 -1.63", "O3 | 1.16 -0.96 -1.43 | 0.03 -0.05 0.00 | 0.00 0.01 | -1.59 -1.62", "Al2 | 0.41 -2.28 -0.17 | 0.00 -0.01 0.00 | 0.00 0.01 | 2.59 2.59", "O4 | 1.81 0.69 0.80 | 0.10 0.05 0.03 | 0.00 0.04 | -1.62 -1.68", "O5 | -0.41 1.89 0.81 | -0.01 0.07 0.01 | 0.00 0.03 | -1.63 -1.67", "Al3 | 0.40 0.76 2.23 | 0.02 0.03 -0.07 | 0.00 0.03 | 2.58 2.57", "Al4 | 2.85 2.12 -0.06 | -0.04 0.00 -0.01 | 0.00 0.01 | 2.59 2.59"]}, "curves_in_HSE06": {"columns": "x | Q in u½Å | the cell's energy in eV above its own minimum, of F_O–Hf_Al(+2) | of F_O–Hf_Al(+1). Brackets mark a point that the curve leaves out, as one charge's electrons are changing their state there or before it, and a dash one that wasn't obtained.", "points": ["-1.61 | -2.73 | 2.611 | –", "-1.19 | -2.02 | 1.408 | –", "-0.79 | -1.34 | 0.607 | –", "-0.39 | -0.66 | 0.144 | (1.528)", "0.00 | 0.00 | 0.000 | 0.845", "0.25 | 0.42 | 0.059 | 0.478", "0.50 | 0.85 | 0.233 | 0.213", "0.75 | 1.27 | 0.520 | 0.053", "1.00 | 1.69 | 0.917 | 0.000", "1.41 | 2.38 | 1.790 | 0.141", "1.84 | 3.11 | 3.020 | 0.601", "2.28 | 3.86 | 4.580 | 1.401", "2.74 | 4.64 | 6.536 | 2.600"]}, "host_crystal": {"primitive_cell_Å": ["-4.7596 0.0000 0.0000", "2.3798 -4.1219 0.0000", "-2.3798 1.3740 4.3321"], "supercell_matrix": [[-2, -3, -1], [0, 2, -1], [3, 0, -1]], "nearest_image_Å": 12.7, "means_over_directions_in_r²SCAN": {"optical_permittivity": 3.1, "static_permittivity": 10.1, "mean_longitudinal_optical_phonon_meV": 108}, "masses_of_one_band_and_valley_in_HSE06": {"electron": {"density_of_states": 0.38, "harmonic_mean": 0.38}, "hole": {"density_of_states": 2.1, "harmonic_mean": 0.9}}}, "notes_on_the_results": {"notes_with_values_in_HSE06_unless_they_name_another_method": ["This F_O–Hf_Al(+1) lies 0.08 eV above the lowest that was found at that charge, and so is metastable. The level between the two charges' lowest states is at 6.00 eV from the valence band's edge.", "In the search for starts this pair at +2 lay above its separated parts at every Fermi level, so there it isn't bound, and would last only while they can't move."]}, "run_times": ["HSE06 relaxation and search for lower electronic states in our DFT code, 4 runs (190 atoms): 19 to 47 s each on one H100.", "HSE06 in our DFT code: both charges' relaxations, the points of both curves, and the searches for lower electronic states (190 atoms): 201 s on one H100.", "HSE06 relaxation of the perfect supercell, and band edges in the primitive cell, in our DFT code (190 atoms): 22 s on one H200.", "HSE06 electron–phonon couplings with the band edges in our DFT code (190 atoms): 114 s on one H100.", "DD-r²SCAN in our DFT code: both charges' relaxations, the points of both curves, and the searches for lower electronic states (190 atoms): 260 s on one H100.", "DD-r²SCAN relaxation of the perfect supercell, and band edges in the primitive cell, in our DFT code (190 atoms): 15 s on one H100.", "HISS in our DFT code: both charges' relaxations, the points of both curves, and the searches for lower electronic states (190 atoms): 309 s on one H100.", "HISS relaxation of the perfect supercell, and band edges in the primitive cell, in our DFT code (190 atoms): 28 s on one H200.", "r²SCAN in our DFT code: both charges' relaxations, the points of both curves, and the searches for lower electronic states (190 atoms): 670 s on 32 vCPUs (Intel Xeon 6975P-C).", "r²SCAN relaxation of the perfect supercell, and band edges in the primitive cell, in our DFT code (190 atoms): 20 s on 32 vCPUs (Intel Xeon)."]}